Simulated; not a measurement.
{"formula": "La4GaC", "space_group": "Cmc2_1", "property": "orbital make-up of the electronic states", "method": {"name": "r²SCAN, with Löwdin's projections of the states", "program": "our DFT code", "known_error": "In our tests on 61 crystals, our DFT code and VASP agreed within 0.05 eV on a centre and 1 point on a share nine times in ten, but another choice of orbitals often changes a share by 10 to 60% of itself, and typically moves a centre by 0.1 eV, or by 0.3 for an early metal's d and 0.7 for a metal's p."}, "notes": ["Our DFT code projects the states on free atoms' orbitals, made orthogonal by Löwdin's method, and our own script averages over energy, so counts and shares are approximate.", "A shell's centre is the mean energy of the middle 80% of its filled states, over all its element's atoms, and its marks are the means around their 10% and 90% points. Its count includes its share of the bonds, so a formally empty shell has one too.", "Energies are from the Fermi level, and states are counted down to −12 eV, or −17 for La 5d, Ga 4s, Ga 4p and C 2p. A shell may have gaps between its marks, so its centre is a mean and needn't be a level. Weight in a distant band can pull a mark far out, and the centre too.", "Densities of states are of both spins, and are converged to about 5%, except beside narrow peaks and in dips. Those at the Fermi level are averaged over about 0.1 eV, so beside a steep edge they take in its tail.", "The rest of the states lies in shells that aren't named, such as most elements' outer s, or in no orbital, as between the atoms. Most metals' empty p shells aren't projected on, so their neighbours' counts and shares take in part of that weight.", "The d shell of La is wide enough to take in part of the neighbours' states, so its weight in the filled states and at the Fermi level can be too high.", "The f shell of La is empty in the free atom, so its count is mixed in from other states, and its weight in the filled states and at the Fermi level depends much on the projection."], "caution": "The crystal's structure or ground state is in some doubt; see the notes after the results.", "values": {"filled_shells": {"La 5d": {"electrons_per_atom": 2.1, "centre_eV": -1.6, "lower_mark_eV": null, "upper_mark_eV": -0.3}, "La 4f": {"electrons_per_atom": 0.2, "centre_eV": -1.38, "lower_mark_eV": -4.3, "upper_mark_eV": -0.3}, "Ga 4s": {"electrons_per_atom": 1.2, "centre_eV": -5.78, "lower_mark_eV": -6.0, "upper_mark_eV": -5.5}, "Ga 4p": {"electrons_per_atom": 2.2, "centre_eV": -1.31, "lower_mark_eV": -2.1, "upper_mark_eV": -0.7}, "C 2p": {"electrons_per_atom": 3.0, "centre_eV": -2.17, "lower_mark_eV": -2.9, "upper_mark_eV": -1.2}}, "states_at_the_fermi_level_per_eV_per_atom": 0.67, "mean_states_per_eV_per_atom_in_ranges_from_the_fermi_level": {"−1.5 to 0 eV": 0.83, "−0.3 to 0 eV": 0.56, "0 to 0.3 eV": 0.85, "0 to 1.5 eV": 1.13}, "shares_at_the_fermi_level_percent": {"La 5d": 72, "La 4f": 8, "Ga 4p": 5, "C 2p": 4, "Ga 4s": 1, "the rest": 9}, "states_at_the_fermi_level_per_eV_per_atom_of_its_element": {"La 5d": 0.73, "La 4f": 0.082, "Ga 4s": 0.047, "Ga 4p": 0.21, "C 2p": 0.17}}, "structure": {"cell": {"a": 5.242, "b": 18.793, "c": 6.954}, "sites": [["La", "4a", 0, 0.0366, 0], ["La", "4a", 0, 0.1783, 0.3695], ["La", "4a", 0, 0.1937, 0.8633], ["La", "4a", 0, 0.4237, 0.1087], ["Ga", "4a", 0, 0.3656, 0.6081], ["C", "4a", 0, 0.0903, 0.6387]], "relaxed_in": "r²SCAN", "starting_structure": "a calculated one from the Alexandria database"}, "ground_state": {"method": "r²SCAN", "program": "our DFT code", "energy_above_hull_meV_per_atom": 70, "magnetic_order": "ferromagnetic", "kind_of_order_is_decided_in_this_method": false}, "notes_on_the_results": {"notes": ["Part of La 5d lies far down, among the s bands, which pull its lower mark down to −5.5 eV, so that isn't given as a value.", "Within 1.5 eV of the Fermi level the density of states, per eV and atom and averaged over about 0.1 eV, is highest (1.50) at +1.25 eV. Within 1.5 eV of the Fermi level it is lowest (0.36) at −0.75 eV.", "The remaining notes are on the crystal's structure and ground state.", "The magnetic order is undecided, since no order with opposed spins was tried. DFT often gives a metal weak moments that the real one lacks, so this one's may not be real."]}, "run_times": {"this_property": ["Our DFT code, r²SCAN single point with density of states (12 atoms, 245 k-points, 1,690-point k-mesh for the density of states, spin-polarised): 4.5 min on 16 vCPUs (AMD EPYC)."]}}